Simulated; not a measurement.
{"series": "the reactions of one O vacancy (at O208, a vacancy of O) in a stack of SiO₂ on strained Si₀.₇₅Ge₀.₂₅(001), by the reagent", "what_changes": "the reagent", "about": "These values are gathered from the members' own records, and the series may have further members that aren't given here. A pair of members is compared in the methods that have both. The methods disagree on it if two put it in opposite orders, each by more than any stated margin, and it's otherwise too close to tell if one is within that margin. Signs are counted likewise. A percentage is null where the mean size is within the margin. Agreement between methods doesn't show that they're right.", "quantities": [{"quantity": "the barrier from the start, in eV", "methods_and_checks": [{"for": ["H that leaves"], "about": "Plane-wave PAW DFT, with waves that fade out about a cutoff of 510 eV and end at 561, the one k-point (¼, ¼, ¼) and 0.01 eV of Gaussian smearing. A learned potential proposed each route, and r²SCAN and HSE06 each relaxed its ends and its elastic band, unless a member's note says otherwise. The other hybrids are single points on HSE06's path, and the other functionals on r²SCAN's. Each member has its own lowest route, so the partner atoms can differ, as well as what the series changes. A route has a start and an end. Each is this route's own local minimum, with the reactants or the products side by side, and their lowest form can lie well under it. Against 10 measured activation energies of H₂'s reaction with dangling bonds and of the H's loss, with zero-point terms, HSE06 was 0.35 eV off on average (16% of their size). That missed our marks, but beat predicting no change between like cases. The others' mean misses were: HISS 0.36 eV (17%), r²SCAN 0.39 eV (18%). At the Si and Ge of a channel, its barriers counted from H₂ in the gas were on average 0.33 eV too low (21%), and its energies to free an H atom 0.48 eV too high (18%). Some of the measured barriers count from H₂ dissolved in the oxide, which could move that first error by 0.1 eV (6%) either way. Those are all in Si, SiGe, SiC or SiO₂, and no other material's, passivant's or step's energy was checked. On SiO₂ on strained Si₀.₇₅Ge₀.₂₅(001): The disorder of so small a cell leaves a built-in field of about 0.5 V/nm in the film, in HSE06, which shifts its levels with depth. The alloy's order has two planes of pure Si and two of half Ge in turn, which a trend with depth will follow. The three planes beside interface 2 have no Ge."}, {"for": ["HCl", "HF", "H₂", "H₂O"], "about": "Plane-wave PAW DFT, with waves that fade out about a cutoff of 510 eV and end at 561, the one k-point (¼, ¼, ¼) and 0.01 eV of Gaussian smearing. A learned potential proposed each route, and r²SCAN and HSE06 each relaxed its ends and its elastic band, unless a member's note says otherwise. The other hybrids are single points on HSE06's path, and the other functionals on r²SCAN's. Each member has its own lowest route, so the partner atoms can differ, as well as what the series changes. A route has a start and an end. Each is this route's own local minimum, with the reactants or the products side by side, and their lowest form can lie well under it. A site alone was relaxed once from the clean stack's structure, with no search for lower forms. Against 10 measured activation energies of H₂'s reaction with dangling bonds and of the H's loss, with zero-point terms, HSE06 was 0.35 eV off on average (16% of their size). That missed our marks, but beat predicting no change between like cases. The others' mean misses were: HISS 0.36 eV (17%), r²SCAN 0.39 eV (18%). At the Si and Ge of a channel, its barriers counted from H₂ in the gas were on average 0.33 eV too low (21%), and its energies to free an H atom 0.48 eV too high (18%). Some of the measured barriers count from H₂ dissolved in the oxide, which could move that first error by 0.1 eV (6%) either way. Those are all in Si, SiGe, SiC or SiO₂, and no other material's, passivant's or step's energy was checked. On SiO₂ on strained Si₀.₇₅Ge₀.₂₅(001): The disorder of so small a cell leaves a built-in field of about 0.5 V/nm in the film, in HSE06, which shifts its levels with depth. The alloy's order has two planes of pure Si and two of half Ge in turn, which a trend with depth will follow. The three planes beside interface 2 have no Ge."}], "members": [{"member": "H that leaves", "note": "The step is Si–H–Si → Si–Si + H on a nearby anion, in a cell of charge +1.", "HSE06": 1.76, "HISS": 1.98, "r²SCAN": 1.8}, {"member": "HCl", "note": "The step is Si–Si + HCl → Si–Cl + H–Si. In HSE06 the path passes a well of at least 0.41 eV, so it is more than one step, and only one of its tops was climbed. In r²SCAN the program warned that an end may lie above its minimum, which would make the barrier from it too low. In r²SCAN the path passes a well of at least 0.37 eV, so it is more than one step, and only one of its tops was climbed.", "HSE06": 0.66, "HISS": 0.75, "r²SCAN": 0.52, "r²SCAN+rVV10": 0.52, "RPBE": 0.61}, {"member": "HF", "note": "The step is Si–Si + HF → Si–F + H–Si. In r²SCAN another route's start, with the reactants placed otherwise, lies 0.16 eV under this one's, so the barrier from there is that much higher.", "HSE06": 0.8, "HISS": 0.88, "r²SCAN": 0.77, "r²SCAN+rVV10": 0.76, "RPBE": 0.81}, {"member": "H₂", "note": "The step is Si–Si + H₂ → Si–H + H–Si. In r²SCAN another route's start, with the reactants placed otherwise, lies 0.07 eV under this one's, so the barrier from there is that much higher.", "HSE06": 1.47, "HISS": 1.58, "r²SCAN": 1.42, "r²SCAN+rVV10": 1.42, "RPBE": 1.47}, {"member": "H₂O", "note": "The step is Si–Si + H₂O → Si–OH + H–Si. In HSE06 and r²SCAN the step between the relaxed ends differs from its name, as Si98–O209 is bonded at both ends. In r²SCAN another route's start, with the reactants placed otherwise, lies 0.15 eV under this one's, so the barrier from there is that much higher.", "HSE06": 0.33, "HISS": 0.31, "r²SCAN": 0.35, "r²SCAN+rVV10": 0.35, "RPBE": 0.48}], "agreement": {"margin": 0.05, "all methods": {"on_each_member's_sign": {"agree": 5, "disagree": 0}, "on_each_pair's_order": {"agree": 10, "disagree": 0}}, "HISS against HSE06": {"on_each_member's_sign": {"agree": 5, "disagree": 0}, "on_each_pair's_order": {"agree": 10, "disagree": 0}, "mean_difference": 0.096, "mean_absolute_difference_as_percent_of_the_mean_size": 10.4, "mean_absolute_difference_in_changes_between_members_as_percent_of_their_mean_size": 13.9}, "r²SCAN against HSE06": {"on_each_member's_sign": {"agree": 5, "disagree": 0}, "on_each_pair's_order": {"agree": 10, "disagree": 0}, "mean_difference": -0.032, "mean_absolute_difference_as_percent_of_the_mean_size": 5.6, "mean_absolute_difference_in_changes_between_members_as_percent_of_their_mean_size": 11.7}, "r²SCAN+rVV10 against HSE06": {"on_each_member's_sign": {"agree": 4, "disagree": 0}, "on_each_pair's_order": {"agree": 6, "disagree": 0}, "mean_difference": -0.0525, "mean_absolute_difference_as_percent_of_the_mean_size": 7.7, "mean_absolute_difference_in_changes_between_members_as_percent_of_their_mean_size": 13.8}, "RPBE against HSE06": {"on_each_member's_sign": {"agree": 4, "disagree": 0}, "on_each_pair's_order": {"agree": 6, "disagree": 0}, "mean_difference": 0.0275, "mean_absolute_difference_as_percent_of_the_mean_size": 6.4, "mean_absolute_difference_in_changes_between_members_as_percent_of_their_mean_size": 17.1}}}, {"quantity": "the reverse barrier, in eV", "methods_and_checks": [{"for": ["H that leaves"], "about": "Plane-wave PAW DFT, with waves that fade out about a cutoff of 510 eV and end at 561, the one k-point (¼, ¼, ¼) and 0.01 eV of Gaussian smearing. A learned potential proposed each route, and r²SCAN and HSE06 each relaxed its ends and its elastic band, unless a member's note says otherwise. The other hybrids are single points on HSE06's path, and the other functionals on r²SCAN's. Each member has its own lowest route, so the partner atoms can differ, as well as what the series changes. A route has a start and an end. Each is this route's own local minimum, with the reactants or the products side by side, and their lowest form can lie well under it. Against 10 measured activation energies of H₂'s reaction with dangling bonds and of the H's loss, with zero-point terms, HSE06 was 0.35 eV off on average (16% of their size). That missed our marks, but beat predicting no change between like cases. The others' mean misses were: HISS 0.36 eV (17%), r²SCAN 0.39 eV (18%). At the Si and Ge of a channel, its barriers counted from H₂ in the gas were on average 0.33 eV too low (21%), and its energies to free an H atom 0.48 eV too high (18%). Some of the measured barriers count from H₂ dissolved in the oxide, which could move that first error by 0.1 eV (6%) either way. Those are all in Si, SiGe, SiC or SiO₂, and no other material's, passivant's or step's energy was checked. On SiO₂ on strained Si₀.₇₅Ge₀.₂₅(001): The disorder of so small a cell leaves a built-in field of about 0.5 V/nm in the film, in HSE06, which shifts its levels with depth. The alloy's order has two planes of pure Si and two of half Ge in turn, which a trend with depth will follow. The three planes beside interface 2 have no Ge."}, {"for": ["HCl", "HF", "H₂", "H₂O"], "about": "Plane-wave PAW DFT, with waves that fade out about a cutoff of 510 eV and end at 561, the one k-point (¼, ¼, ¼) and 0.01 eV of Gaussian smearing. A learned potential proposed each route, and r²SCAN and HSE06 each relaxed its ends and its elastic band, unless a member's note says otherwise. The other hybrids are single points on HSE06's path, and the other functionals on r²SCAN's. Each member has its own lowest route, so the partner atoms can differ, as well as what the series changes. A route has a start and an end. Each is this route's own local minimum, with the reactants or the products side by side, and their lowest form can lie well under it. A site alone was relaxed once from the clean stack's structure, with no search for lower forms. Against 10 measured activation energies of H₂'s reaction with dangling bonds and of the H's loss, with zero-point terms, HSE06 was 0.35 eV off on average (16% of their size). That missed our marks, but beat predicting no change between like cases. The others' mean misses were: HISS 0.36 eV (17%), r²SCAN 0.39 eV (18%). At the Si and Ge of a channel, its barriers counted from H₂ in the gas were on average 0.33 eV too low (21%), and its energies to free an H atom 0.48 eV too high (18%). Some of the measured barriers count from H₂ dissolved in the oxide, which could move that first error by 0.1 eV (6%) either way. Those are all in Si, SiGe, SiC or SiO₂, and no other material's, passivant's or step's energy was checked. On SiO₂ on strained Si₀.₇₅Ge₀.₂₅(001): The disorder of so small a cell leaves a built-in field of about 0.5 V/nm in the film, in HSE06, which shifts its levels with depth. The alloy's order has two planes of pure Si and two of half Ge in turn, which a trend with depth will follow. The three planes beside interface 2 have no Ge."}], "members": [{"member": "H that leaves", "note": "The step is Si–H–Si → Si–Si + H on a nearby anion, in a cell of charge +1.", "HSE06": 1.02, "HISS": 1.15, "r²SCAN": 0.93}, {"member": "HCl", "note": "The step is Si–Si + HCl → Si–Cl + H–Si. In HSE06 the path passes a well of at least 0.41 eV, so it is more than one step, and only one of its tops was climbed. In r²SCAN the program warned that an end may lie above its minimum, which would make the barrier from it too low. In r²SCAN the path passes a well of at least 0.37 eV, so it is more than one step, and only one of its tops was climbed.", "HSE06": 1.79, "HISS": 2.0, "r²SCAN": 1.68, "r²SCAN+rVV10": 1.66, "RPBE": 1.46}, {"member": "HF", "note": "The step is Si–Si + HF → Si–F + H–Si. In r²SCAN another route's start, with the reactants placed otherwise, lies 0.16 eV under this one's, so the barrier from there is that much higher.", "HSE06": 2.38, "HISS": 2.66, "r²SCAN": 2.4, "r²SCAN+rVV10": 2.37, "RPBE": 2.02}, {"member": "H₂", "note": "The step is Si–Si + H₂ → Si–H + H–Si. In r²SCAN another route's start, with the reactants placed otherwise, lies 0.07 eV under this one's, so the barrier from there is that much higher.", "HSE06": 2.07, "HISS": 2.33, "r²SCAN": 2.04, "r²SCAN+rVV10": 2.01, "RPBE": 1.76}, {"member": "H₂O", "note": "The step is Si–Si + H₂O → Si–OH + H–Si. In HSE06 and r²SCAN the step between the relaxed ends differs from its name, as Si98–O209 is bonded at both ends. In r²SCAN another route's start, with the reactants placed otherwise, lies 0.15 eV under this one's, so the barrier from there is that much higher.", "HSE06": 1.42, "HISS": 1.63, "r²SCAN": 1.51, "r²SCAN+rVV10": 1.47, "RPBE": 1.29}], "agreement": {"margin": 0.05, "all methods": {"on_each_member's_sign": {"agree": 5, "disagree": 0}, "on_each_pair's_order": {"agree": 10, "disagree": 0}}, "HISS against HSE06": {"on_each_member's_sign": {"agree": 5, "disagree": 0}, "on_each_pair's_order": {"agree": 10, "disagree": 0}, "mean_difference": 0.218, "mean_absolute_difference_as_percent_of_the_mean_size": 12.6, "mean_absolute_difference_in_changes_between_members_as_percent_of_their_mean_size": 10.4}, "r²SCAN against HSE06": {"on_each_member's_sign": {"agree": 5, "disagree": 0}, "on_each_pair's_order": {"agree": 10, "disagree": 0}, "mean_difference": -0.024, "mean_absolute_difference_as_percent_of_the_mean_size": 3.9, "mean_absolute_difference_in_changes_between_members_as_percent_of_their_mean_size": 15.1}, "r²SCAN+rVV10 against HSE06": {"on_each_member's_sign": {"agree": 4, "disagree": 0}, "on_each_pair's_order": {"agree": 6, "disagree": 0}, "mean_difference": -0.0375, "mean_absolute_difference_as_percent_of_the_mean_size": 3.3, "mean_absolute_difference_in_changes_between_members_as_percent_of_their_mean_size": 18.7}, "RPBE against HSE06": {"on_each_member's_sign": {"agree": 4, "disagree": 0}, "on_each_pair's_order": {"agree": 6, "disagree": 0}, "mean_difference": -0.282, "mean_absolute_difference_as_percent_of_the_mean_size": 14.8, "mean_absolute_difference_in_changes_between_members_as_percent_of_their_mean_size": 22.5}}}, {"quantity": "the reaction energy, in eV", "methods_and_checks": [{"for": ["H that leaves"], "about": "Plane-wave PAW DFT, with waves that fade out about a cutoff of 510 eV and end at 561, the one k-point (¼, ¼, ¼) and 0.01 eV of Gaussian smearing. A learned potential proposed each route, and r²SCAN and HSE06 each relaxed its ends and its elastic band, unless a member's note says otherwise. The other hybrids are single points on HSE06's path, and the other functionals on r²SCAN's. Each member has its own lowest route, so the partner atoms can differ, as well as what the series changes. A route has a start and an end. Each is this route's own local minimum, with the reactants or the products side by side, and their lowest form can lie well under it. Against 10 measured activation energies of H₂'s reaction with dangling bonds and of the H's loss, with zero-point terms, HSE06 was 0.35 eV off on average (16% of their size). That missed our marks, but beat predicting no change between like cases. The others' mean misses were: HISS 0.36 eV (17%), r²SCAN 0.39 eV (18%). At the Si and Ge of a channel, its barriers counted from H₂ in the gas were on average 0.33 eV too low (21%), and its energies to free an H atom 0.48 eV too high (18%). Some of the measured barriers count from H₂ dissolved in the oxide, which could move that first error by 0.1 eV (6%) either way. Those are all in Si, SiGe, SiC or SiO₂, and no other material's, passivant's or step's energy was checked. On SiO₂ on strained Si₀.₇₅Ge₀.₂₅(001): The disorder of so small a cell leaves a built-in field of about 0.5 V/nm in the film, in HSE06, which shifts its levels with depth. The alloy's order has two planes of pure Si and two of half Ge in turn, which a trend with depth will follow. The three planes beside interface 2 have no Ge."}, {"for": ["HCl", "HF", "H₂", "H₂O"], "about": "Plane-wave PAW DFT, with waves that fade out about a cutoff of 510 eV and end at 561, the one k-point (¼, ¼, ¼) and 0.01 eV of Gaussian smearing. A learned potential proposed each route, and r²SCAN and HSE06 each relaxed its ends and its elastic band, unless a member's note says otherwise. The other hybrids are single points on HSE06's path, and the other functionals on r²SCAN's. Each member has its own lowest route, so the partner atoms can differ, as well as what the series changes. A route has a start and an end. Each is this route's own local minimum, with the reactants or the products side by side, and their lowest form can lie well under it. A site alone was relaxed once from the clean stack's structure, with no search for lower forms. Against 10 measured activation energies of H₂'s reaction with dangling bonds and of the H's loss, with zero-point terms, HSE06 was 0.35 eV off on average (16% of their size). That missed our marks, but beat predicting no change between like cases. The others' mean misses were: HISS 0.36 eV (17%), r²SCAN 0.39 eV (18%). At the Si and Ge of a channel, its barriers counted from H₂ in the gas were on average 0.33 eV too low (21%), and its energies to free an H atom 0.48 eV too high (18%). Some of the measured barriers count from H₂ dissolved in the oxide, which could move that first error by 0.1 eV (6%) either way. Those are all in Si, SiGe, SiC or SiO₂, and no other material's, passivant's or step's energy was checked. On SiO₂ on strained Si₀.₇₅Ge₀.₂₅(001): The disorder of so small a cell leaves a built-in field of about 0.5 V/nm in the film, in HSE06, which shifts its levels with depth. The alloy's order has two planes of pure Si and two of half Ge in turn, which a trend with depth will follow. The three planes beside interface 2 have no Ge."}], "members": [{"member": "H that leaves", "note": "The step is Si–H–Si → Si–Si + H on a nearby anion, in a cell of charge +1.", "HSE06": 0.74, "HISS": 0.83, "r²SCAN": 0.86}, {"member": "HCl", "note": "The step is Si–Si + HCl → Si–Cl + H–Si. In HSE06 the path passes a well of at least 0.41 eV, so it is more than one step, and only one of its tops was climbed. In r²SCAN the program warned that an end may lie above its minimum, which would make the barrier from it too low. In r²SCAN the path passes a well of at least 0.37 eV, so it is more than one step, and only one of its tops was climbed.", "HSE06": -1.14, "HISS": -1.25, "r²SCAN": -1.15, "r²SCAN+rVV10": -1.14, "RPBE": -0.85}, {"member": "HF", "note": "The step is Si–Si + HF → Si–F + H–Si. In r²SCAN another route's start, with the reactants placed otherwise, lies 0.16 eV under this one's, so the barrier from there is that much higher.", "HSE06": -1.58, "HISS": -1.79, "r²SCAN": -1.64, "r²SCAN+rVV10": -1.61, "RPBE": -1.21}, {"member": "H₂", "note": "The step is Si–Si + H₂ → Si–H + H–Si. In r²SCAN another route's start, with the reactants placed otherwise, lies 0.07 eV under this one's, so the barrier from there is that much higher.", "HSE06": -0.59, "HISS": -0.75, "r²SCAN": -0.62, "r²SCAN+rVV10": -0.6, "RPBE": -0.28}, {"member": "H₂O", "note": "The step is Si–Si + H₂O → Si–OH + H–Si. In HSE06 and r²SCAN the step between the relaxed ends differs from its name, as Si98–O209 is bonded at both ends. In r²SCAN another route's start, with the reactants placed otherwise, lies 0.15 eV under this one's, so the barrier from there is that much higher.", "HSE06": -1.09, "HISS": -1.31, "r²SCAN": -1.15, "r²SCAN+rVV10": -1.12, "RPBE": -0.81}], "agreement": {"margin": 0.05, "all methods": {"on_each_member's_sign": {"agree": 5, "disagree": 0}, "on_each_pair's_order": {"agree": 9, "disagree": 0, "too_close_to_tell": 1}}, "HISS against HSE06": {"on_each_member's_sign": {"agree": 5, "disagree": 0}, "on_each_pair's_order": {"agree": 9, "disagree": 0, "too_close_to_tell": 1}, "mean_difference": -0.122, "mean_absolute_difference_as_percent_of_the_mean_size": 15.4, "mean_absolute_difference_in_changes_between_members_as_percent_of_their_mean_size": 13.9}, "r²SCAN against HSE06": {"on_each_member's_sign": {"agree": 5, "disagree": 0}, "on_each_pair's_order": {"agree": 9, "disagree": 0, "too_close_to_tell": 1}, "mean_difference": -0.008, "mean_absolute_difference_as_percent_of_the_mean_size": 5.4, "mean_absolute_difference_in_changes_between_members_as_percent_of_their_mean_size": 7.9}, "r²SCAN+rVV10 against HSE06": {"on_each_member's_sign": {"agree": 4, "disagree": 0}, "on_each_pair's_order": {"agree": 5, "disagree": 0, "too_close_to_tell": 1}, "mean_difference": -0.0175, "mean_absolute_difference_as_percent_of_the_mean_size": 1.6, "mean_absolute_difference_in_changes_between_members_as_percent_of_their_mean_size": 3.6}, "RPBE against HSE06": {"on_each_member's_sign": {"agree": 4, "disagree": 0}, "on_each_pair's_order": {"agree": 5, "disagree": 0, "too_close_to_tell": 1}, "mean_difference": 0.312, "mean_absolute_difference_as_percent_of_the_mean_size": 28.4, "mean_absolute_difference_in_changes_between_members_as_percent_of_their_mean_size": 9.6}}}, {"quantity": "the top's height over the separated reactants, with the site neutral, any molecule in the gas and any carrier at the band edge of Si₀.₇₅Ge₀.₂₅, in eV", "methods_and_checks": ["Plane-wave PAW DFT, with waves that fade out about a cutoff of 510 eV and end at 561, the one k-point (¼, ¼, ¼) and 0.01 eV of Gaussian smearing. A learned potential proposed each route, and r²SCAN and HSE06 each relaxed its ends and its elastic band, unless a member's note says otherwise. The other hybrids are single points on HSE06's path, and the other functionals on r²SCAN's. Each member has its own lowest route, so the partner atoms can differ, as well as what the series changes. A route has a start and an end. Each is this route's own local minimum, with the reactants or the products side by side, and their lowest form can lie well under it. A site alone was relaxed once from the clean stack's structure, with no search for lower forms. Against 10 measured activation energies of H₂'s reaction with dangling bonds and of the H's loss, with zero-point terms, HSE06 was 0.35 eV off on average (16% of their size). That missed our marks, but beat predicting no change between like cases. The others' mean misses were: HISS 0.36 eV (17%), r²SCAN 0.39 eV (18%). At the Si and Ge of a channel, its barriers counted from H₂ in the gas were on average 0.33 eV too low (21%), and its energies to free an H atom 0.48 eV too high (18%). Some of the measured barriers count from H₂ dissolved in the oxide, which could move that first error by 0.1 eV (6%) either way. Those are all in Si, SiGe, SiC or SiO₂, and no other material's, passivant's or step's energy was checked. On SiO₂ on strained Si₀.₇₅Ge₀.₂₅(001): The disorder of so small a cell leaves a built-in field of about 0.5 V/nm in the film, in HSE06, which shifts its levels with depth. The alloy's order has two planes of pure Si and two of half Ge in turn, which a trend with depth will follow. The three planes beside interface 2 have no Ge."], "members": [{"member": "HCl", "note": "The step is Si–Si + HCl → Si–Cl + H–Si. In HSE06 the path passes a well of at least 0.41 eV, so it is more than one step, and only one of its tops was climbed. In r²SCAN the program warned that an end may lie above its minimum, which would make the barrier from it too low. In r²SCAN the path passes a well of at least 0.37 eV, so it is more than one step, and only one of its tops was climbed.", "HSE06": 1.42, "HISS": 1.4, "r²SCAN": 1.05, "r²SCAN+rVV10": 0.78, "RPBE": 1.92}, {"member": "HF", "note": "The step is Si–Si + HF → Si–F + H–Si. In r²SCAN another route's start, with the reactants placed otherwise, lies 0.16 eV under this one's, so the barrier from there is that much higher.", "HSE06": 0.97, "HISS": 1.0, "r²SCAN": 0.74, "r²SCAN+rVV10": 0.58, "RPBE": 1.28}, {"member": "H₂", "note": "The step is Si–Si + H₂ → Si–H + H–Si. In r²SCAN another route's start, with the reactants placed otherwise, lies 0.07 eV under this one's, so the barrier from there is that much higher.", "HSE06": 1.65, "HISS": 1.7, "r²SCAN": 1.6, "r²SCAN+rVV10": 1.51, "RPBE": 1.95}, {"member": "H₂O", "note": "The step is Si–Si + H₂O → Si–OH + H–Si. In HSE06 and r²SCAN the step between the relaxed ends differs from its name, as Si98–O209 is bonded at both ends. In r²SCAN another route's start, with the reactants placed otherwise, lies 0.15 eV under this one's, so the barrier from there is that much higher.", "HSE06": 0.44, "HISS": 0.4, "r²SCAN": 0.25, "r²SCAN+rVV10": 0.04, "RPBE": 1.06}], "agreement": {"margin": 0.05, "all methods": {"on_each_member's_sign": {"agree": 3, "disagree": 0, "too_close_to_tell": 1}, "on_each_pair's_order": {"agree": 5, "disagree": 0, "too_close_to_tell": 1}}, "HISS against HSE06": {"on_each_member's_sign": {"agree": 4, "disagree": 0}, "on_each_pair's_order": {"agree": 6, "disagree": 0}, "mean_difference": 0.005, "mean_absolute_difference_as_percent_of_the_mean_size": 3.1, "mean_absolute_difference_in_changes_between_members_as_percent_of_their_mean_size": 7.8}, "r²SCAN against HSE06": {"on_each_member's_sign": {"agree": 4, "disagree": 0}, "on_each_pair's_order": {"agree": 6, "disagree": 0}, "mean_difference": -0.21, "mean_absolute_difference_as_percent_of_the_mean_size": 18.7, "mean_absolute_difference_in_changes_between_members_as_percent_of_their_mean_size": 24.5}, "r²SCAN+rVV10 against HSE06": {"on_each_member's_sign": {"agree": 3, "disagree": 0, "too_close_to_tell": 1}, "on_each_pair's_order": {"agree": 6, "disagree": 0}, "mean_difference": -0.392, "mean_absolute_difference_as_percent_of_the_mean_size": 35.0, "mean_absolute_difference_in_changes_between_members_as_percent_of_their_mean_size": 37.0}, "RPBE against HSE06": {"on_each_member's_sign": {"agree": 4, "disagree": 0}, "on_each_pair's_order": {"agree": 5, "disagree": 0, "too_close_to_tell": 1}, "mean_difference": 0.433, "mean_absolute_difference_as_percent_of_the_mean_size": 38.6, "mean_absolute_difference_in_changes_between_members_as_percent_of_their_mean_size": 28.2}}}]}